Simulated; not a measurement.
{"formula": "ScWMoO6", "space_group": "P-31c", "property": "phonon spectrum", "method": {"name": "harmonic phonons by finite displacements in r²SCAN+U", "program": "The DFT code for the forces and phonopy 4.13 for the interpolation, with our own scripts for the force constants and sums", "known_error": "In our tests of r²SCAN on magnetic insulators, mostly with a U, the highest optical frequency at Γ, without any longitudinal shift, was typically 1% from the measured one and at worst 35% (17 crystals), and the entropy, which lacks the spins' part, up to 22% too low (4)."}, "notes": ["The force constants are from frozen waves at 4 distinct wavevectors, on a superlattice that is at least 10 Å across.", "The LO–TO splitting is from Born charges and ε∞ found by perturbation theory with PBEsol+U, on the crystal as relaxed in PBEsol+U, with a U of 4.38 eV on Mo and 6.2 eV on W, so the longitudinal modes and the highest frequency are less sure than the rest.", "The sums over the modes are given whether or not the crystal survives to each temperature, and leave out anharmonicity, thermal expansion and the spins' part.", "An instability between the calculated wavevectors could be missed, as could a weak one to a uniform strain.", "The Debye temperature is that of a Debye spectrum with the same mean frequency, and can lie far from the usual one, which rests on the sound waves.", "The dispersion's lines are in the reciprocal axes of the conventional cell, and run from Γ up to the wave that doubles the primitive cell. A point with * is interpolated, which is least sure for the lowest branches, and can make a real mode imaginary. At ζ = 0 the longitudinal modes have their shift for that direction.", "The values leave out spin–orbit coupling.", "The remaining notes are on the crystal's structure and ground state.", "The gap in r²SCAN+U may be too narrow, but a U on Mo or W can also open a gap in a crystal that is really a metal.", "r²SCAN+U can choose the wrong magnetic order, or give one to a crystal that really has none."], "values": {"has_imaginary_modes": false, "highest_frequency_cm-1": 810, "optical_frequencies_at_gamma_cm-1": [78, 104, 122, 122, 161, 168, 168, 224, 226, 240, 240, 253, 253, 271, 271, 296, 296, 298, 298, 300, 341, 350, 350, 355, 355, 389, 397, 397, 407, 407, 422, 427, 433, 462, 462, 474, 474, 506, 556, 568, 581, 581, 607, 607, 615, 615, 649, 649, 730, 800, 802], "frequencies_at_zone_boundary_cm-1": {"A": [74, 74, 74, 74, 83, 83, 114, 114, 212, 212, 212, 212, 243, 243, 262, 262, 262, 262, 297, 297, 297, 297, 314, 314, 353, 353, 353, 353, 401, 401, 401, 401, 410, 410, 437, 437, 469, 469, 469, 469, 563, 563, 588, 588, 588, 588, 638, 638, 638, 638, 728, 728, 801, 801], "M": [86, 94, 98, 111, 120, 139, 156, 168, 174, 177, 183, 207, 224, 224, 232, 261, 263, 267, 298, 309, 314, 318, 325, 341, 343, 348, 354, 379, 387, 394, 400, 410, 439, 442, 448, 448, 465, 466, 473, 482, 530, 569, 573, 589, 592, 597, 606, 614, 621, 645, 721, 734, 805, 805], "L": [94, 94, 107, 107, 125, 125, 161, 161, 176, 176, 198, 198, 212, 212, 246, 246, 274, 274, 304, 304, 317, 317, 328, 328, 346, 346, 367, 367, 395, 395, 406, 406, 439, 439, 453, 453, 458, 458, 484, 484, 542, 542, 587, 587, 597, 597, 602, 602, 637, 637, 727, 727, 805, 805]}, "dispersion_cm-1": {"(ζ, 0, 0)": {"ζ = 0": [0, 0, 0, 78, 104, 122, 122, 161, 167, 173, 224, 226, 240, 241, 253, 253, 271, 271, 296, 296, 298, 300, 341, 348, 350, 355, 355, 373, 389, 397, 407, 407, 422, 427, 433, 448, 462, 474, 474, 506, 513, 556, 568, 581, 607, 607, 615, 615, 649, 649, 730, 736, 800, 802], "ζ = 1/4*": [59, 73, 97, 108, 121, 123, 132, 140, 175, 184, 207, 215, 222, 223, 245, 262, 264, 274, 283, 302, 320, 324, 340, 341, 349, 355, 358, 379, 384, 392, 404, 405, 407, 445, 448, 451, 455, 471, 471, 494, 520, 565, 576, 583, 590, 598, 609, 619, 637, 648, 730, 735, 801, 807], "ζ = 1/2": [86, 94, 98, 111, 120, 139, 156, 168, 174, 177, 183, 207, 224, 224, 232, 261, 263, 267, 298, 309, 314, 318, 325, 341, 343, 348, 354, 379, 387, 394, 400, 410, 439, 442, 448, 448, 465, 466, 473, 482, 530, 569, 573, 589, 592, 597, 606, 614, 621, 645, 721, 734, 805, 805]}, "(ζ, ζ, 0)": {"ζ = 0": [0, 0, 0, 78, 104, 122, 122, 161, 167, 173, 224, 226, 240, 241, 253, 253, 271, 271, 296, 296, 298, 300, 341, 348, 350, 355, 355, 373, 389, 397, 407, 407, 422, 427, 433, 448, 462, 474, 474, 506, 513, 556, 568, 581, 607, 607, 615, 615, 649, 649, 730, 736, 800, 802], "ζ = 1/3*": [100, 102, 109, 109, 129, 129, 153, 153, 181, 189, 189, 198, 220, 220, 232, 261, 263, 263, 308, 308, 324, 324, 336, 337, 337, 349, 372, 375, 375, 394, 401, 423, 423, 425, 460, 460, 461, 461, 475, 475, 548, 548, 577, 591, 591, 602, 603, 603, 630, 630, 721, 734, 807, 807], "ζ = 1/2": [86, 94, 98, 111, 120, 139, 156, 168, 174, 177, 183, 207, 224, 224, 232, 261, 263, 267, 298, 309, 314, 318, 325, 341, 343, 348, 354, 379, 387, 394, 400, 410, 439, 442, 448, 448, 465, 466, 473, 482, 530, 569, 573, 589, 592, 597, 606, 614, 621, 645, 721, 734, 805, 805]}, "(0, 0, ζ)": {"ζ = 0": [0, 0, 0, 78, 107, 122, 122, 161, 167, 167, 226, 240, 240, 242, 253, 253, 271, 271, 296, 296, 298, 298, 301, 341, 350, 350, 355, 355, 389, 397, 397, 407, 407, 422, 427, 449, 462, 462, 474, 474, 556, 568, 581, 581, 607, 607, 615, 615, 649, 649, 711, 730, 800, 802], "ζ = 1/4*": [39, 39, 51, 81, 105, 105, 106, 145, 185, 185, 233, 233, 234, 244, 256, 256, 268, 268, 296, 296, 299, 299, 303, 331, 351, 351, 355, 355, 397, 398, 398, 405, 405, 419, 430, 445, 464, 464, 473, 473, 558, 566, 582, 582, 597, 597, 626, 626, 646, 646, 717, 731, 800, 802], "ζ = 1/2": [74, 74, 74, 74, 83, 83, 114, 114, 212, 212, 212, 212, 243, 243, 262, 262, 262, 262, 297, 297, 297, 297, 314, 314, 353, 353, 353, 353, 401, 401, 401, 401, 410, 410, 437, 437, 469, 469, 469, 469, 563, 563, 588, 588, 588, 588, 638, 638, 638, 638, 728, 728, 801, 801]}}, "density_of_states": {"bin_width_cm-1": 50, "percent_of_modes": [0, 5, 8, 7, 8, 7, 12, 10, 8, 10, 2, 9, 8, 0, 4, 0, 4]}, "mean_frequency_cm-1": 384, "mean_frequency_by_element_cm-1": {"Sc": 282, "W": 190, "Mo": 212, "O": 462}, "debye_temperature_of_the_mean_frequency_K": 737, "widest_gap_cm-1": 64, "branch_groups": [{"branches": 50, "range_cm-1": [0, 649], "kinetic_energy_percent": {"O": 64, "Mo": 12, "Sc": 12, "W": 12}}, {"branches": 2, "range_cm-1": [711, 736], "kinetic_energy_percent": {"O": 93}}, {"branches": 2, "range_cm-1": [800, 810], "kinetic_energy_percent": {"O": 99}}], "zero_point_energy_meV_per_atom": 71.4, "vibrational_free_energy_meV_per_atom": {"50 K": 71, "100 K": 70, "200 K": 63, "298 K": 49, "600 K": -30, "1000 K": -189}, "vibrational_entropy_J_per_K_mol_atoms": {"50 K": 0.8, "100 K": 3.6, "200 K": 10.6, "298 K": 17.2, "600 K": 31.9, "1000 K": 44.0}, "isochoric_heat_capacity_J_per_K_mol_atoms": {"50 K": 2.1, "100 K": 6.4, "200 K": 14.2, "298 K": 18.5, "600 K": 22.9, "1000 K": 24.2}, "isochoric_specific_heat_at_298_K_J_per_g_K": 0.395, "mean_on_site_force_constant_N_per_m": {"Sc": 257, "W": 610, "Mo": 294, "O": 228}, "rms_displacement_along_one_axis_at_298_K_Å": {"Sc": 0.072, "W": 0.055, "Mo": 0.054, "O": 0.072}, "rms_displacement_along_one_axis_at_0_K_Å": {"Sc": 0.042, "W": 0.026, "Mo": 0.031, "O": 0.053}, "rms_displacement_by_axis_at_298_K_Å": {"Sc": {"c": 0.091, "perpendicular to c": 0.061}, "W": {"c": 0.061, "perpendicular to c": 0.051}, "Mo": {"c": 0.054, "perpendicular to c": 0.055}, "O": {"c": 0.074, "perpendicular to c": 0.07}}}, "structure": {"cell": {"a": 5.215, "c": 8.903}, "sites": [["Sc", "2c", "1/3", "2/3", 0.25], ["W", "2d", "2/3", "1/3", 0.25], ["Mo", "2b", 0, 0, 0], ["O", "12i", 0.0261, 0.3575, 0.6319]], "relaxed_in": "r²SCAN+U (U = 3 eV on W and 2.7 eV on Mo)", "starting_structure": "a calculated one from the Alexandria database"}, "ground_state": {"method": "r²SCAN+U", "program": "dft", "energy_above_hull_meV_per_atom": 51, "magnetic_order": "antiferromagnetic"}, "notes_on_the_results": {"notes": ["The optical frequencies at Γ are without the shift of the longitudinal modes, which takes none above the highest.", "The zone's boundary is listed only where a wave doubles the cell. The softest mode there has 48% of its kinetic energy on W, 21% on O, 20% on Mo and 11% on Sc, and moves the atoms mostly perpendicular to c.", "The forces are those of its calculated antiferromagnetic order at 0 K."]}, "run_times": {"this_property": ["r²SCAN+U single point, 48 runs (spin-polarised): from 10 s (18 atoms, 144 k-points) to 91 s (36 atoms, 72 k-points) on 16 vCPUs (AMD EPYC), summing to 45 min.", "PBEsol+U single point (18 atoms, 48 k-points, spin-polarised): 10 s on 4 vCPUs (AMD EPYC).", "PBEsol+U single point (18 atoms, 245 k-points, spin-polarised): 12 s on 16 vCPUs (AMD EPYC).", "PBEsol+U relaxation (18 atoms, 48 k-points, spin-polarised, 7 steps): 10 s on 16 vCPUs (AMD EPYC).", "PBEsol+U single point with band energies, 4 runs (18 atoms, 245 k-points, spin-polarised): from 18 s (bands at 74 k-points) to 19 s (bands at 14 k-points) on 16 vCPUs (AMD EPYC), summing to 75 s.", "PBEsol+U DFPT permittivity and Born charges with their ground state (18 atoms, 75 k-points, further k-points of its own for the field's response, spin-polarised): 31 s on 16 vCPUs (AMD EPYC).", "phonopy, phonon spectrum and thermal properties from given force constants (18 atoms): 6 s on 4 vCPUs (AMD EPYC).", "phonopy, phonon density of states from given force constants (18 atoms): 4 s on 4 vCPUs (AMD EPYC).", "phonopy, phonon dispersion from given force constants (18 atoms): 2 s on 4 vCPUs (AMD EPYC).", "Together these used 13 vCPU-hours."]}}